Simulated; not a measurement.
{"fragment": "MoCp2", "formula": "MoC10H10", "abbreviations": {"Cp": "cyclopentadienyl, C5H5"}, "face": "Mo(321)", "about": "Part of a network of reactions for the thermal atomic layer deposition of Mo on itself. The slab was cut from the crystal at rev-vdW-DF2's lattice (a = 3.149 Å), and is 8.2 Å thick, with its lowest 45% of atoms held. It has narrow (110) terraces, between close-packed steps. In rev-vdW-DF2's tests of this slab with Cl, CO and an adatom, a finer k-mesh than the energies' moved an energy of adsorption by up to 0.02 eV (0.9%), a wider cell (where the site was the same) by 0.010 eV (0.5%), and more held layers by 0.007 eV (0.4%), where the percentages are of those energies' mean size.", "method": "Plane-wave PAW DFT. rev-vdW-DF2 made the structures and vibrations, from starts that learned potentials proposed, and r²SCAN+rVV10, optB88-vdW and RPBE are single points on those structures. optB88-vdW is close kin to rev-vdW-DF2, so their agreement shows little, and RPBE has no dispersion, so it binds large fragments too weakly. A star marks what is adsorbed. Each fragment is alone in its cell on a clean face, where a film that grows is crowded and rough. Energies are electronic, with no zero-point energy unless they say so. The slab is Mo99, with its lowest 45 atoms held, in a cell of 1.67 nm² by 25 Å, with a dipole correction. Its k-mesh is 2×2 shifted for structures and 2×2 shifted for energies, which are extrapolated from a Gaussian smearing of 0.2 eV. Each energy had a search for lower electronic states. rev-vdW-DF2's also tested for a magnet, and the other methods have spin only where it found one. Free molecules and solids were relaxed in rev-vdW-DF2 too, in cells and meshes of their own, and each method has one cutoff for them and the slab. Atoms count as bonded within 1.22 times the sum of their covalent radii plus 0.1 Å, and hollows of different stacking aren't told apart. Wavenumbers are with the slab held still, so by the reduced mass the stretch of a bond to one of its atoms is too low, by up to about half where that atom is much the lighter.", "search": "The learned potential PET-MAD relaxed 112 starts, which were made by docking it at random sites. It then tried 96 changes to the lowest. Another learned potential relaxed 144 more starts. DFT relaxed 3 of the proposed structures.", "known_errors": ["Against 9 binding energies of H, O and small molecules on Ru, Rh and Ir, derived from measurements, the mean absolute error was 0.33 eV (29% of the mean size) in rev-vdW-DF2, 0.49 (43%) in r²SCAN+rVV10, 0.33 (29%) in optB88-vdW and 0.29 (25%) in RPBE. In rev-vdW-DF2, all of them were too strong. RPBE's error is mostly that of NH₃ and two alkanes, which it binds too weakly or not at all. In rev-vdW-DF2, 7 differences between them of over 0.2 eV (0.61 on average) were 25% off, and 100% had the right sign. So rev-vdW-DF2 missed our pass mark (0.2 eV and 25%, with differences under 50% off and 85% right in sign). Trends between faces are barely tested. No measured case had a halogen, a precursor or a large ligand, or was on Mo or a compound.", "In all 26 whole reactions that were checked against tabulated enthalpies (of metal halides, carbonyls and RuO₄), all four methods put the way from the gaseous precursor to the film too far uphill, by a mean 1.6 to 1.9 eV a molecule (47% to 57% of the mean size). Their spread doesn't show this error, and how it's shared among the steps is unknown.", "A random 75 early fragments were searched again, about three times as hard and from another seed. In rev-vdW-DF2 that found a state over 0.1 eV lower (3% of a mean formation energy) in 6 of them, by at most 0.8 eV. The larger ones among them had had about 50 to 65 starts on PET-MAD, where later ones have 112."], "first_starts_that_became_something_else_on_PET-MAD": {"MoH(cyclo[CCHCHCHCH])(Cp)*": 4, "Mo(cyclo[CCHCHCHCH])(Cp)* + H*": 3, "MoH(cyclo[CCHCHCHCH])* + (Cp)*": 1, "MoH(cyclo[CCCHCHCH])(Cp)* + H*": 1, "others": 3}, "formation_energy_eV": {"reaction": "Mo(solid) + 10 CH4(g) → MoCp2* + 15 H2(g)", "rev-vdW-DF2": 7.36, "r²SCAN+rVV10": 8.27, "optB88-vdW": 7.67, "RPBE": 11.13, "range": "3.77 eV, 44% of their mean size (0.91 eV without RPBE)", "signs": "agree"}, "in_rev-vdW-DF2": {"bonded": "Mo to 6 Mo; C to 2 Mo (×2); C to 1 Mo (×5); C to 3 Mo (×2); H to 1 Mo (×2)", "bonds_to_the_slab_Å": {"Mo1–Mo(s)": [2.46, 2.59, 2.81, 2.82, 3.03, 3.08], "C2–Mo(s)": [2.46, 2.54], "C4–Mo(s)": [2.39, 2.57], "C6–Mo(s)": [2.27], "C8–Mo(s)": [2.34], "C10–Mo(s)": [2.4], "C14–Mo(s)": [2.31], "C16–Mo(s)": [2.32, 2.4, 2.45], "H17–Mo(s)": [2.08], "C18–Mo(s)": [2.32, 2.41, 2.43], "H19–Mo(s)": [2.07], "C20–Mo(s)": [2.26]}, "own_bonds_Å": {"C2–C4": 1.43, "Mo1–C6": 2.64, "C4–C6": 1.45, "C6–C8": 1.44, "C2–C10": 1.43, "C8–C10": 1.42, "Mo1–C12": 2.21, "Mo1–C14": 2.4, "C12–C14": 1.45, "C14–C16": 1.52, "C16–H17": 1.14, "C16–C18": 1.54, "C18–H19": 1.15, "C12–C20": 1.46, "C18–C20": 1.49}, "bader_charge_e": -1.61, "bader_charges_e": {"Mo1": 0.38, "C2": -0.2, "C4": -0.21, "C6": -0.22, "C8": -0.12, "C10": -0.12, "C12": -0.21, "C14": -0.28, "C16": -0.4, "C18": -0.39, "C20": -0.23}, "work_function_eV": {"clean": 4.46, "with_it": 3.81}, "d_band_centre_of_the_bonded_atoms_when_clean_eV": -0.19, "largest_move_of_a_slab_atom_Å": 0.39, "wavenumbers_cm-1": "74 77 120 128 154 169 191 238 251 262 280 285 300 314 367 510 525 548 556 670 697 705 729 750 756 767 786 795 816 839 844 856 866 917 950 965 985 995 1011 1024 1039 1051 1073 1112 1152 1210 1224 1270 1278 1297 1333 1369 1382 2442 2469 2975 2992 2994 2997 3042 3043 3134 3177", "poses_and_their_eV_above_it_on_the_structures_mesh": [["Mo to 6 Mo; C to 2 Mo (×2); C to 1 Mo (×5); C to 3 Mo (×2); H to 1 Mo (×2)", 0.0], ["Mo to 6 Mo; C to 1 Mo (×6); C to 3 Mo (×2); H to 1 Mo (×2)", 0.18], ["Mo to 6 Mo; C to 1 Mo (×4); C to 3 Mo (×4); H to 1 Mo (×4)", 0.45]], "structure_Å": "Mo1 0.00 0.00 0.78; C2 4.02 -1.60 2.09; H3 5.12 -1.67 2.01; C4 3.25 -0.40 2.16; H5 3.63 0.63 2.17; C6 1.89 -0.78 2.45; H7 1.13 -0.07 2.83; C8 1.86 -2.22 2.62; H9 1.03 -2.81 2.98; C10 3.16 -2.72 2.33; H11 3.47 -3.76 2.38; C12 -1.31 -0.78 2.37; H13 -1.11 -0.49 3.41; C14 -2.27 -0.08 1.54; H15 -2.78 0.79 1.99; C16 -3.10 -1.07 0.75; H17 -4.17 -1.11 1.16; C18 -2.42 -2.43 1.00; H19 -3.19 -3.16 1.44; C20 -1.29 -2.17 1.93; H21 -1.02 -2.96 2.65; Mo(s) -0.27 -0.85 -1.51; Mo(s) 2.07 0.55 -1.43; Mo(s) 0.03 2.15 -0.66; Mo(s) -2.33 0.74 -0.62; Mo(s) 2.25 -1.65 0.38; Mo(s) -0.25 -2.94 0.08; Mo(s) 4.64 -0.29 0.00; Mo(s) -2.71 -2.19 -1.40; Mo(s) -4.81 -0.53 -0.74; Mo(s) -2.61 -4.53 0.01"}, "notes_on_the_results": {"doubts": ["It has a ring that lies on the slab, and holds its Mo by only one carbon, so it's well on the way to splitting."]}, "run_times": ["a search for a fragment's poses with the learned potential PET-MAD (120 atoms): 1,013 s on 16 vCPUs (AMD EPYC).", "relaxations with a learned potential, and not DFT (120 atoms): 59 s on one shared H100.", "rev-vdW-DF2 relaxation of a slab, 4 runs (99 to 120 atoms): 82 to 1,256 s each on 16 vCPUs (AMD EPYC, Intel Xeon).", "rev-vdW-DF2 single point on a slab, with a search for lower electronic states, 3 runs (99 to 120 atoms): 57 to 892 s each on 16 vCPUs (AMD EPYC, Intel Xeon).", "r²SCAN+rVV10 single point on a slab, with a search for lower electronic states, 2 runs (99 to 120 atoms): 197 to 327 s each on 16 vCPUs (AMD EPYC).", "optB88-vdW single point on a slab, with a search for lower electronic states, 2 runs (99 to 120 atoms): 74 to 90 s each on 16 vCPUs (AMD EPYC).", "RPBE single point on a slab, with a search for lower electronic states, 2 runs (99 to 120 atoms): 51 to 72 s each on 16 vCPUs (AMD EPYC, Intel Xeon).", "rev-vdW-DF2 force constants of an adsorbate by finite differences in the DFT code, 4 runs (120 atoms): 1,002 to 3,667 s each on 16 vCPUs (AMD EPYC, Intel Xeon)."]}